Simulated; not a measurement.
{"formula": "Ba2YRu0.25Ir0.75O6", "space_group": "Fm-3m", "property": "random alloy", "of": {"alloy": "Ba2YRu1-xIrxO6", "x": 0.75}, "method": {"name": "r²SCAN on a special quasirandom cell of 120 atoms, at 0 K and without the entropy of mixing; the gap is HSE06's without spin–orbit coupling, from that cell's highest filled level to its lowest empty one", "program": "The DFT code, and icet 4.0 for the arrangement", "known_error": "In our one test on a magnet of a 4d or 5d metal HSE06's gap was about 2 eV wider than the measured one, and in 44 magnetic insulators of 3d metals it missed by 0.7 eV on average."}, "notes": ["The gap is that of one small arrangement, whose outermost levels may lie on a few atoms, so it can differ in a larger cell.", "In our tests two codes' mixing energies differed by up to 1.3 meV per atom, which here would be 0.07 eV in the interaction parameter.", "Without a U, r²SCAN's gap in a compound with moments on an open d shell can be several times too narrow, or missing.", "HSE06 can hold up the moments of an open d shell, and open a false gap in a compound that is really a metal, or make a real gap far too wide.", "r²SCAN can choose the wrong magnetic order for an end member, or give one to a crystal that really has none.", "The cell holds only 3 Ru atoms, so it is a rough stand-in for a random alloy.", "The distances are means over each shared site's 6 nearest atoms."], "values": {"band_gap_eV": 1.33, "mixing_energy_meV_per_atom": 1.7, "interaction_parameter_eV_per_shared_site": 0.091, "formation_energy_eV_per_atom": -2.658, "net_spin_moment_μB_per_atom": null, "mean_sizes_of_spin_moments_in_atomic_spheres_μB": {"Ir": 0.79, "Ru": 1.55, "O": 0.1}, "density_g_per_cm3": 7.16, "volume_Å3_per_atom": 14.6, "volume_above_vegards_law_percent": 0.1, "mean_nearest_neighbour_distances_Å": {"Ru–O": 1.96, "Ir–O": 1.97}}, "structure": {"cell": {"a": 8.358}, "sites": [["Ba", "8c", 0.25, 0.25, 0.25], ["Y", "4a", 0, 0, 0], [{"Ru": 0.25, "Ir": 0.75}, "4b", 0.5, 0.5, 0.5], ["O", "24e", 0.265, 0, 0]], "relaxed_in": "r²SCAN", "starting_structure": "one between the relaxed Ba2YRuO6 and Ba2YIrO6, both begun in the structure of Ba2YRuO6, which is a measured one from the Crystallography Open Database"}, "ground_state": {"method": "r²SCAN", "program": "dft", "energy_above_hull_meV_per_atom": 2}, "notes_on_the_results": {"notes": ["The cell's spins were started in the antiferromagnetic order that was found for Ba2YRuO6. Another cell, which was started in Ba2YIrO6's order, gave a mixing energy of 1.7 meV per atom, at x = 0.75. No other start was tried, so a lower state may exist, and a real alloy's spins may be disordered. The mixing energy is taken from each end member's own lowest state, which for Ba2YIrO6 is ferromagnetic.", "The cell's net moment of 0.01 μB per atom doesn't count as a value, since it depends on how this one arrangement shares the atoms between the two directions of spin.", "Spin–orbit coupling is left out, though it is strong on Ir and Ru, and can change or remove the moments, and with them the order and any gap.", "The structure is the supercell's average, in Ba2YRuO6's symmetry, and the atoms lie up to 0.05 Å from its sites. A learned potential took the relaxation's first steps, and DFT finished it.", "The formation energy is relative to bcc Ba, hcp Y (ferromagnetic in r²SCAN, unlike the real metal; the moments lower that metal by about 40 meV per Y atom), fcc Ir, hcp Ru and O₂ molecules."]}, "run_times": {"this_property": ["r²SCAN single point, 9 runs: from 7 s (10 atoms, 5×5×5 k-mesh, light settings) to 15 s (20 atoms, 64 k-points, spin-polarised, light settings) on 4 vCPUs (AMD EPYC), summing to 94 s.", "r²SCAN single point (20 atoms, 150 k-points, spin-polarised): 12 s on 16 vCPUs (AMD EPYC).", "r²SCAN relaxation (10 atoms, 5×5×5 k-mesh, spin-polarised, 5 steps): 13 s on 4 vCPUs (AMD EPYC).", "r²SCAN single point with band energies, 2 runs (20 atoms, 150 k-points, spin-polarised): 13 s (bands at 12 k-points) and 24 s (bands at 68 k-points) on 16 vCPUs (AMD EPYC).", "The learned potential PET-MAD, first guess at the structure, which DFT may not use (10 atoms): 17 s on 4 vCPUs (AMD EPYC).", "r²SCAN single point, 13 runs: from 6 s (10 atoms, 6×6×6 k-mesh, light settings) to 28 s (20 atoms, 108 k-points, spin-polarised, light settings) on 4 vCPUs (AMD EPYC), summing to 2.5 min.", "r²SCAN single point, 8 runs (spin-polarised): from 12 s (20 atoms, 108 k-points, light settings) to 16 min (120 atoms, 64 k-points) on 16 vCPUs (AMD EPYC), summing to 20 min.", "r²SCAN single point (120 atoms, 75 k-points, spin-polarised): 12 min on 32 vCPUs (AMD EPYC).", "r²SCAN relaxation, 6 runs (spin-polarised): from 8 s (10 atoms, 7×7×7 k-mesh, 5 steps) to 18 min (120 atoms, 36 k-points, 5 steps) on 16 vCPUs (AMD EPYC), summing to 21 min.", "r²SCAN relaxation (120 atoms, 40 k-points, spin-polarised, 6 steps): 11 min on 32 vCPUs (AMD EPYC).", "r²SCAN single point with band energies (10 atoms, 1,024 k-points, bands at 68 k-points, spin-polarised): 12 s on 16 vCPUs (AMD EPYC).", "r²SCAN single point with band energies (10 atoms, 1,024 k-points, bands at 12 k-points, spin-polarised): 19 s on 4 vCPUs (AMD EPYC).", "r²SCAN single point with band energies, 2 runs (120 atoms, 75 k-points, spin-polarised): 20 min (bands at 97 k-points) and 21 min (bands at 76 k-points) on 32 vCPUs (AMD EPYC).", "The learned potential PET-OMat, relaxations of the shaken end members, with the choice of their supercell, 2 runs (120 atoms): 48 to 51 s each on 4 vCPUs (AMD EPYC).", "icet and the learned potential PET-OMat, search for a special quasirandom structure, and its relaxation to start DFT from, 2 runs (120 atoms): 29 to 30 s each on 4 vCPUs (AMD EPYC).", "r²SCAN relaxation, unconverged (120 atoms, 36 k-points, spin-polarised, 6 steps): 30 min on 16 vCPUs (AMD EPYC).", "r²SCAN relaxation, unconverged (120 atoms, 40 k-points, spin-polarised, 7 steps): 25 min on 32 vCPUs (AMD EPYC).", "HSE06 single point with band energies (120 atoms, 4 k-points, bands at 3 k-points, spin-polarised): 11 min on 32 vCPUs (Intel Xeon).", "Together these used 73 vCPU-hours.", "Its runs, timed or not, include those on its pure end members."]}}